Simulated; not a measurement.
{"formula": "Cu2ZnSiTeS3", "space_group": "Cm", "property": "point defect", "of": {"defect": "Zn vacancy"}, "method": {"name": "HSE06 supercell at one k-point, with the atoms held where r²SCAN left them after a search in PBEsol, and corrected for its size", "program": "VASP 6.6.1, with our DFT code for the band gap and the permittivities, and pydefect 0.10.1 for the correction"}, "notes": ["Charges from +2 to −2 were calculated, in a supercell of 48 atoms whose images lie 10.1 Å apart. There, at one mean-value k-point, away from Γ, VASP relaxed 24 defect structures with PBEsol, and then, with r²SCAN, the best at each charge that the defect held. A relaxation stops, often at its first step in the second functional, once it is predicted to gain under 4 meV more in the first or 8 meV in the second, and that gain is counted. One that runs out of steps may have up to 50 meV left. The size correction (after Kumagai and Oba) uses a static permittivity of 9.5 to 10.7 by axis.", "VASP then ran HSE06 on three of the defect's structures and on the perfect cell, with the atoms held. Those are the states that were stable in r²SCAN or might become so, and the hybrid hasn't tested any other charge. The valence-band top is the perfect cell's highest level, moved by r²SCAN's step from its k-point to the true top, and the gap of 1.8 eV is HSE06's by our DFT code. These values leave out spin–orbit coupling, which hardly changes the ground state's gap.", "At a charge of 0 or above, the vacancy's holes can bond the anions around it in many ways. So further starting structures brought those anions together, or moved one towards the empty site. The most promising new structures, if any, were also relaxed in r²SCAN, and count where it finds them clearly lower. A still lower one isn't ruled out.", "The remaining notes are on the crystal's structure and ground state.", "r²SCAN puts Cu's and Ag's filled d levels too high, so such a compound's gap is typically 0.6 to 1.1 eV too narrow, and can close."], "caution": "Some of these results are doubtful; see the notes after them.", "values": {"host_band_gap_eV": 1.85, "stable_charges": [0, -1, -2], "transition_levels": [{"charges": "0/-1", "above_valence_band_eV": null, "below_conduction_band_eV": null}, {"charges": "-1/-2", "above_valence_band_eV": null, "below_conduction_band_eV": null}]}, "structure": {"cell": {"a": 7.723, "b": 7.565, "c": 6.612, "beta": 124.77}, "sites": [["Cu", "4b", 0, 0.2187, 0], ["Zn", "2a", 0.4912, 0, 0.46], ["Si", "2a", 0.9632, 0, 0.4617], ["Te", "2a", 0.3554, 0, 0.7403], ["S", "2a", 0.8618, 0, 0.7052], ["S", "4b", 0.3581, 0.2681, 0.2246]], "relaxed_in": "r²SCAN", "starting_structure": "a calculated one from the Open Quantum Materials Database"}, "ground_state": {"method": "r²SCAN", "program": "our DFT code", "energy_above_hull_meV_per_atom": 50, "magnetic_order": "none"}, "notes_on_the_results": {"notes": ["A carrier is widely spread in the hybrid. In so small a cell its exchange with itself and the size correction then make its level too deep, so that isn't settled. In our tests such acceptors came out 0.15 to 0.35 eV deeper than measured.", "As the Fermi level rises through the gap, the defect's charge goes from 0 to −1, then −2. (0/−1) isn't settled, and came out 0.23 eV above the valence-band top and 1.61 eV below the conduction-band bottom. (−1/−2) isn't settled, and came out 0.73 eV above the valence-band top and 1.12 eV below the conduction-band bottom. No positive state was found to be stable in the gap.", "Counting from the valence-band top, the study from r²SCAN's energies, in the same gap, has (0/−1) at 0.12 eV; (−1/−2) at 0.53 eV.", "At a charge of −2, its 3 nearest S (at first 2.35 to 2.40 Å away) move by under 0.05 Å on average, and its nearest Te (at first 2.60 Å away) moves about 0.3 Å inwards. At a charge of −1, with one unpaired electron, its 3 nearest S (at first 2.35 to 2.40 Å away) move by under 0.05 Å on average, and its nearest Te (at first 2.60 Å away) moves about 0.3 Å inwards. At a charge of 0, its 3 nearest S (at first 2.35 to 2.40 Å away) move by under 0.05 Å on average, and its nearest Te (at first 2.60 Å away) moves about 0.3 Å inwards.", "At a charge of 0 a carrier has a wide orbital, which in so small a cell gains up to 0.14 eV too much by exchange with itself, so it may be bound that much less."], "on_the_method": {"known_error": "This sort of defect wasn't checked systematically, but donors' levels deeper than 0.1 eV were 0.3 eV from measured ones on average, and anion vacancies' 0.5 eV."}}, "run_times": {"this_property": ["Our DFT code, r²SCAN single point (8 atoms, 60 k-points): 8 s on 4 vCPUs (AMD EPYC).", "Our DFT code, HSE06 single point with band energies (8 atoms, 100 k-points, bands at 3 k-points): 75 s on 16 vCPUs (AMD EPYC).", "Our DFT code, r²SCAN single point with band energies (8 atoms, 128 k-points, bands at 4 k-points): 14 s on 4 vCPUs (AMD EPYC).", "Our DFT code, r²SCAN DFPT Γ-point phonons, permittivity and Born charges with their ground state (8 atoms, 128 k-points, further k-points of its own for the field's response): 55 s on 16 vCPUs (AMD EPYC).", "pydefect, finite-size charge corrections, 19 runs: 2 to 3 s each on 4 vCPUs, summing to 46 s.", "Its runs, timed or not, include those on the perfect crystal, and the semilocal search for the defect's structures."]}}